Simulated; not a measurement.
{"formula": "Y4MgAgZn2", "space_group": "R-3m", "property": "relaxed structure and formation energy", "method": {"name": "r²SCAN", "program": "dft", "known_error": "On alloys and other crystals with few anions or none in our tests, it missed measured formation enthalpies by 0.05 eV per atom and volumes by 1.5% on average. Its competing phases and elements may have used any of our builds. Put on one zero, their energies agreed within 0.13 meV per atom in nine of ten, but about one magnetic run in fifty ended in another state."}, "notes": ["A learned potential took the relaxation's first steps, and DFT finished it. No distortion of lower symmetry was looked for, except any that an order of spins or orbitals brings, so the crystal may be unstable against one.", "The hull is built from a list of measured and predicted phases of these elements, in the same method. Most of those were relaxed by a learned potential and then loosely by DFT, which in a few left the potential's cell as it was.", "In our tests the cohesive energies of 22 transition metals missed by 0.4 eV per atom on average, and a compound carries its elements' errors in proportion.", "The states at the Fermi level are averaged over about 0.1 eV.", "A label such as Y1 counts that element's sites, in the structure's order.", "The formation energy is relative to hcp Y (ferromagnetic in r²SCAN, unlike the real metal; the moments lower that metal by about 40 meV per Y atom), hcp Mg, fcc Ag and hcp Zn.", "Our list of phases has no other structure of this formula, so none was compared."], "values": {"formation_energy_eV_per_atom": -0.29, "energy_above_hull_meV_per_atom": 16, "cohesive_energy_eV_per_atom": 3.29, "band_gap_eV": 0.0, "states_at_fermi_level_per_eV_per_atom": 0.72, "unenhanced_sommerfeld_coefficient_mJ_per_K2_per_mol_of_atoms": 1.71, "density_g_per_cm3": 5.34, "volume_Å3_per_atom": 24.03, "magnetic_order": "none", "dimensions_of_bonding": 3, "is_polar": false, "nearest_neighbours_Å": {"Y–Ag": 3.03, "Y–Zn": 3.06, "Y–Mg": 3.19}, "neighbours": {"Y1": "3 Ag at 3.12 Å, 1 Mg at 3.23 Å, 4 Zn at 3.25 Å and 6 Y (3 at 3.54 and 3 at 3.62 Å)", "Y2": "1 Ag at 3.03 Å, 4 Zn (3 at 3.06 and 1 at 3.08 Å), 3 Mg at 3.19 Å and 3 Y at 3.62 Å", "Mg": "8 Y (6 at 3.19 and 2 at 3.23 Å)", "Ag": "8 Y (2 at 3.03 and 6 at 3.12 Å) [cube]", "Zn": "8 Y (3 at 3.06, 1 at 3.08 and 4 at 3.25 Å)"}, "shortest_distances_of_other_pairs_Å": {"Mg–Zn": 3.53, "Ag–Zn": 3.75}, "lowest_mixture_of_other_formulas": [{"formula": "Y2Zn", "space_group": "Pnma", "share_of_atoms": 0.375, "formation_energy_eV_per_atom": -0.273, "structure_is_from": "OQMD"}, {"formula": "Y3Mg3AgZn2", "space_group": "P-62m", "share_of_atoms": 0.375, "formation_energy_eV_per_atom": -0.312, "structure_is_from": "OQMD"}, {"formula": "Y3Ag2Zn", "space_group": "P4/mmm", "share_of_atoms": 0.25, "formation_energy_eV_per_atom": -0.349, "structure_is_from": "Alexandria"}], "energy_above_that_mixture_meV_per_atom": 16}, "structure": {"cell": {"a": 5.142, "c": 25.185}, "sites": [["Y", "6c", 0, 0, 0.1283], ["Y", "6c", 0, 0, 0.3795], ["Mg", "3a", 0, 0, 0], ["Ag", "3b", 0, 0, 0.5], ["Zn", "6c", 0, 0, 0.2574]], "relaxed_in": "r²SCAN", "before_relaxation": {"source": "a calculated one from the Alexandria database", "space_group": "R-3m", "cell": {"a": 5.154, "c": 25.308}, "sites": [["Y", "6c", 0, 0, 0.1274], ["Y", "6c", 0, 0, 0.3784], ["Mg", "3a", 0, 0, 0], ["Ag", "3b", 0, 0, 0.5], ["Zn", "6c", 0, 0, 0.257]]}}, "notes_on_the_results": {"notes": ["No lower state came from starting with parallel or opposed spins."]}, "run_times": {"relaxation_and_ground_state": ["The learned potential PET-MAD, first guess at the structure, which DFT may not use (8 atoms): 11 s on 4 vCPUs (Intel Xeon).", "r²SCAN single point, 9 runs (8 atoms): from 9 s (196 k-points, light settings) to 17 s (196 k-points, spin-polarised, light settings) on 4 vCPUs (AMD EPYC), summing to 1.9 min.", "r²SCAN single point, 2 runs (16 atoms, 98 k-points, spin-polarised, light settings): 12 s each on 16 vCPUs (AMD EPYC).", "r²SCAN relaxation (8 atoms, 242 k-points, 4 steps): 7 s on 16 vCPUs (AMD EPYC).", "r²SCAN single point with band energies (8 atoms, 256 k-points, bands at 150 k-points): 7 s on 16 vCPUs (AMD EPYC).", "Together these used 18 vCPU-minutes."]}}